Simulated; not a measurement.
{"formula": "Ta4Mo3", "space_group": "C2/m", "property": "electric field gradients and quadrupole couplings", "method": {"name": "r²SCAN", "program": "dft", "known_error": "In our tests on 74 crystals, 83 quadrupole couplings of various elements lay typically 10% from the measured ones, and within 25% four times in five, though small ones can be far off."}, "notes": ["The gradients are for atoms at rest. Vzz is the tensor's principal value of largest size. A coupling is the size of eQVzz/h, for the isotope's tabulated quadrupole moment Q (Stone, IAEA, INDC(NDS)-0833, 2021). A site's number counts its element's sites in the structure's order.", "Spin–orbit coupling is left out, which can move the gradients at and beside Ta. In our tests it moved some heavy elements' by next to nothing, and Bi's in Bi₂Se₃ by over half."], "caution": "Some of these results are doubtful; see the notes after them.", "values": {"sites": {"Ta1": {"Vzz_1e21_V_per_m2": -1.03, "asymmetry": 0.4, "isotope": "181Ta", "quadrupole_coupling_size_MHz": 78.7, "highest_NQR_line_MHz": 16.6}, "Ta2": {"Vzz_1e21_V_per_m2": -2.5, "asymmetry": 0.63, "isotope": "181Ta", "quadrupole_coupling_size_MHz": 191, "highest_NQR_line_MHz": 39.3}, "Mo1": {"Vzz_1e21_V_per_m2": -1.77, "asymmetry": 0.41, "Vzz_axis": "along b", "isotope": "95Mo", "quadrupole_coupling_size_MHz": 0.944, "highest_NQR_line_MHz": 0.275}, "Mo2": {"Vzz_1e21_V_per_m2": -1.24, "asymmetry": 0.22, "Vzz_axis": "at 46° to its shortest bond (to Mo)", "isotope": "95Mo", "quadrupole_coupling_size_MHz": 0.657, "highest_NQR_line_MHz": 0.195}}}, "structure": {"cell": {"a": 10.329, "b": 3.22, "c": 7.158, "beta": 97.66}, "sites": [["Ta", "4i", 0.2946, 0, 0.8563], ["Ta", "4i", 0.4317, 0, 0.288], ["Mo", "2a", 0, 0, 0], ["Mo", "4i", 0.1474, 0, 0.4338]], "relaxed_in": "r²SCAN", "starting_structure": "a calculated one from the Alexandria database"}, "ground_state": {"method": "r²SCAN", "program": "dft", "energy_above_hull_meV_per_atom": 2, "magnetic_order": "none"}, "notes_on_the_results": {"notes": ["At Mo2, a coarser mesh of k-points changes the gradient by 7%.", "By Löwdin's projections, Mo1's d orbitals hold 5.46 electrons, and dxy + dx²−y² − (dxz + dyz)/2 − dz² is −0.01, with z along the axis of Vzz; Mo2's d orbitals hold 5.38 electrons, and dxy + dx²−y² − (dxz + dyz)/2 − dz² is +0.03, with z along the axis of Vzz. These counts move charge from anions to cations, so they compare only between sites with like neighbours, and to about 0.03 electron. A positive imbalance makes Vzz more positive, but uneven p orbitals, which aren't counted, often outweigh it.", "At Ta1 and Ta2, a coarser mesh of k-points may change the gradient by up to a quarter, or by 0.04 × 10²¹ V/m² where it is small."]}, "run_times": {"this_property": ["r²SCAN single point with electric field gradients, 2 runs (7 atoms): 14 s (1,620 k-points) and 24 s (3,750 k-points) on 16 vCPUs (AMD EPYC).", "r²SCAN single point (7 atoms, 800 k-points): 13 s on 16 vCPUs (AMD EPYC).", "Together these used 14 vCPU-minutes."]}}